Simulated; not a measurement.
{"formula": "B", "space_group": "R-3m", "property": "Seebeck coefficient against doping and temperature", "of": {"carriers": "electrons"}, "method": {"name": "Boltzmann equation at a constant relaxation time, on r²SCAN's bands with spin–orbit coupling", "program": "The DFT code and BoltzTraP2 26.3.1", "known_error": "In our only tests with gaps over 1 eV in r²SCAN, on three oxides and TiCoSb, whose gaps reach 2.2 eV, it fell short of all 14 measured coefficients, typically by a third."}, "notes": ["BoltzTraP2 interpolated the bands from 531 k-points that symmetry leaves distinct, and misses further points near the edges by about 1 meV.", "Each mass is that of one parabolic band with as many electrons and the same conductivity or Seebeck coefficient.", "The values without an axis are for grains of all orientations side by side.", "While one sign of carrier conducts, the coefficient depends on how the relaxation time changes with energy, and not on its length. The second set of values has scattering in proportion to the density of states, which in doped crystals missed measurements by more, nearly always falling short, and sometimes had the wrong sign.", "Doping only moves the Fermi level in the static crystal's bands, which is crude at 10²¹ per cm³. Phonon drag and polarons are left out, and whether the crystal can be so doped or so heated isn't calculated.", "The remaining notes are on the crystal's structure and ground state.", "The gap in r²SCAN is typically 20 to 30% too narrow, by our tests."], "caution": "Some of these results are doubtful; see the notes after them.", "values": {"net_doping_per_cm3": [1e+18, 1e+19, 1e+20, 1e+21], "seebeck_coefficient_microvolt_per_K": {"300 K": [-647, -449, -257, -93], "600 K": [-739, -541, -344, -161], "900 K": [-790, -592, -394, -204]}, "seebeck_coefficient_with_scattering_by_density_of_states_microvolt_per_K": {"300 K": [-575, -378, -196, -64], "600 K": [-681, -483, -288, -113], "900 K": [-733, -540, -343, -159]}, "seebeck_coefficient_by_axis_microvolt_per_K": {"a": {"300 K": [-647, -449, -257, -92], "600 K": [-739, -541, -344, -161], "900 K": [-791, -593, -395, -205]}, "c": {"300 K": [-646, -448, -258, -97], "600 K": [-740, -542, -345, -160], "900 K": [-786, -588, -390, -197]}}, "conductivity_over_relaxation_time_1e18_per_ohm_m_s": {"300 K": [0.037, 0.37, 3.6, 33], "600 K": [0.033, 0.33, 3.3, 31], "900 K": [0.03, 0.3, 3.0, 28]}, "conductivity_over_relaxation_time_by_axis_1e18_per_ohm_m_s": {"a": {"300 K": [0.046, 0.46, 4.6, 41], "600 K": [0.041, 0.41, 4.1, 38], "900 K": [0.037, 0.37, 3.7, 35]}, "c": {"300 K": [0.018, 0.18, 1.8, 17], "600 K": [0.017, 0.17, 1.6, 16], "900 K": [0.015, 0.15, 1.5, 14]}}, "undoped_seebeck_coefficient_microvolt_per_K": {"900 K": 444}, "undoped_seebeck_coefficient_with_scattering_by_density_of_states_microvolt_per_K": {"900 K": 885}, "undoped_seebeck_coefficient_by_axis_microvolt_per_K": {"a": {"900 K": 501}, "c": {"900 K": -362}}, "undoped_conductivity_over_relaxation_time_1e18_per_ohm_m_s": {"900 K": 0.00075}, "undoped_conductivity_over_relaxation_time_by_axis_1e18_per_ohm_m_s": {"a": {"900 K": 0.001}, "c": {"900 K": 0.00015}}, "undoped_carriers_of_each_sign_per_cm3": {"900 K": 6100000000000000.0}, "fermi_level_above_the_conduction_band_bottom_eV": {"300 K": [-0.13, -0.07, 0.0, 0.1], "600 K": [-0.31, -0.2, -0.07, 0.08], "900 K": [-0.52, -0.35, -0.17, 0.04]}, "conductivity_mass_in_electron_masses": {"300 K": [0.76, 0.76, 0.78, 0.85], "600 K": [0.85, 0.85, 0.86, 0.92], "900 K": [0.95, 0.95, 0.95, 1.0]}, "seebeck_mass_in_electron_masses": {"300 K": [3.3, 3.3, 3.3, 3.3], "600 K": [3.4, 3.4, 3.4, 3.4], "900 K": [3.3, 3.3, 3.3, 3.3]}, "highest_power_factor_over_relaxation_time_1e10_W_per_m_K2_s": {"300 K": 32, "600 K": 80, "900 K": 120}, "doping_at_that_power_factor_per_cm3": {"300 K": 4e+20, "600 K": 1e+21, "900 K": 1e+21}, "seebeck_coefficient_at_that_power_factor_microvolt_per_K": {"300 K": -147, "600 K": -161, "900 K": -204}, "gap_of_these_bands_eV": 1.6}, "structure": {"cell": {"a": 4.899, "c": 12.514}, "sites": [["B", "18h", 0.1185, 0.8815, 0.3914], ["B", "18h", 0.1371, 0.8629, 0.1424]], "relaxed_in": "r²SCAN", "starting_structure": "a measured one from the Crystallography Open Database"}, "ground_state": {"method": "r²SCAN", "program": "dft", "energy_above_hull_meV_per_atom": 0, "magnetic_order": "none"}, "notes_on_the_results": {"notes": ["The bands have a gap of 1.60 eV, against a gap of 1.61 eV without spin–orbit coupling.", "Within 0.3 eV of their bottom, the conduction bands have minima at a point near k = (0, 0.58, 0.39) (6 valleys) and at Γ (one valley, 0.07 eV higher). Here k is in the reciprocal axes of the conventional cell. Valleys with a barrier of under 15 meV between them count as one.", "The undoped values hang on the gap, and the coefficient above all on the assumption that electrons and holes have the same relaxation time. At 900 K they hold only for a perfect crystal, since a real one's defects can outnumber so few carriers. At 900 K the coefficient can be tens of μV/K off, since the sums count no state over 18 kT from the Fermi level. At 300 and 600 K the gap is too wide for the sums to give them.", "The highest power factor is sought among the dopings of 10¹⁷ to 10²¹ per cm³ that give the coefficient the carriers' own sign, and leave the Fermi level within 0.5 eV of the gap. At 600 and 900 K it is still rising at one of those limits.", "The remaining notes are on the crystal's structure and ground state.", "Learned potentials relaxed some other structures of this formula and put them higher, and DFT didn't calculate them, so one may still be lower."]}, "run_times": {"this_property": ["r²SCAN+SOC single point with band energies, 4 runs (12 atoms, 5×5×5 k-mesh): from 5 s (bands at 23 k-points) to 30 s (bands at 259 k-points) on 16 vCPUs, summing to 64 s.", "BoltzTraP2, band interpolation and Boltzmann transport (12 atoms, 5 bands, 531 irreducible k-points): 24 s on 4 vCPUs (AMD EPYC).", "BoltzTraP2, band interpolation and search for valleys (12 atoms, 5 bands, 531 irreducible k-points): 20 s on 4 vCPUs (AMD EPYC).", "Together these used 20 vCPU-minutes."]}}